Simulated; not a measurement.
{"formula": "Ba2YTaO6", "space_group": "Fm-3m", "property": "the electronic and static permittivities, Born charges and optical vibrations at Γ", "method": {"name": "a repeat of the dielectric response, starting from the crystal as relaxed in r²SCAN", "program": "VASP 6.6.1", "run_in": "r²SCAN", "the_first_calculation_was_run_in": "r²SCAN", "as_run": ["VASP calculated the response to a field from finite fields, and the vibrations at Γ from displacements in r²SCAN, for the crystal as our DFT code relaxed it."], "by_quantity": ["birefringence: r²SCAN, of the electrons alone, at long wavelengths; in size", "refractive index: r²SCAN, of the electrons alone, at long wavelengths"], "the_first_calculation_in_general": "Perturbation theory gives the electronic permittivity and, except in most magnets, the Born charges. Where it can't take the ground state's functional, another stands in. Harmonic vibrations give the ions' part. Against measurements, r²SCAN's electronic permittivity was typically 5% off (HSE06's 2%), at worst 31% high or 66% low, and the top frequency 3%. Across 120 crystals, r²SCAN's static permittivity was typically 4% off below 20, and 21% above. Our DFT code gives the electrons' response and force constants. A repeat uses VASP. Our own scripts take slopes where runs give only forces or Berry phases, impose symmetry and sum rules, find the modes, and apply Gonze and Lee's formulas.", "caveats": ["VASP's response to a field is on a fixed k-mesh, and unlike our DFT code's has no test of its own error."]}, "notes": ["VASP calculated the response to a field from finite fields, and the vibrations at Γ from displacements in r²SCAN, for the crystal as our DFT code relaxed it.", "VASP's response to a field is on a fixed k-mesh, and unlike our DFT code's has no test of its own error. We set its finite fields up to 2.5 times as strong as those from which VASP warns of tunnelling."], "caution": "Some of these results are doubtful; see the notes after them.", "structure": {"cell": {"a": 8.458}, "sites": [["Ba", "8c", 0.25, 0.25, 0.25], ["Y", "4a", 0, 0, 0], ["Ta", "4b", 0.5, 0.5, 0.5], ["O", "24e", 0.2643, 0, 0]], "relaxed_in": "r²SCAN", "starting_structure": "a calculated one from the Materials Project"}, "values": {"electronic_permittivity": 4.25, "static_permittivity": null, "refractive_index": 2.061, "birefringence": 0, "lowest_optical_vibration_at_Γ_in_cm⁻¹": -74, "highest_vibration_at_Γ_without_the_longitudinal_shift_in_cm⁻¹": 830, "highest_vibration_at_Γ_with_the_longitudinal_shift_in_cm⁻¹": 830}, "notes_on_the_results": {"notes": ["Electronic permittivity ε∞, with the ions held: 4.25. Well below the gap and above the vibrations, the mean gives a refractive index of 2.061.", "Born charges in e, as means over directions: Ba +2.72, Y +4.62, Ta +6.59, O −2.78 (principal values −4.45, −1.94 and −1.94).", "The static permittivity is too unsure to count as a result. A vibration at Γ is imaginary, at 74i cm⁻¹, so in r²SCAN the crystal would distort, unless zero-point motion or heat holds it. The ions' response holds only at a minimum. Moving the atoms along the vibration at 74i cm⁻¹ would lower the space group to I4/m, R-3 or C2/m, or further, depending on how its components are combined. As calculated, the static permittivity would be 42.7.", "Optical vibrations at Γ, without the longitudinal shift, in cm⁻¹: 74i (×3), 91* (×3), 95 (×3), 188 (×3), 207* (×3), 263* (×3), 379 (×3), 543* (×3), 582 (×2), 830. Those marked * are infrared-active. The lowest one's kinetic energy is 100% O, and the highest one's 100% O. With the field that a long polar wave brings, the polar vibrations reach 704 cm⁻¹ at most, so the highest frequency is still the 830 of one that isn't polar.", "VASP gives no static permittivity. The ions' response is given only at a minimum."], "on_the_method": {"caveats": ["The static permittivity is too unsure to count as a result. A vibration at Γ is imaginary, at 74i cm⁻¹, so in r²SCAN the crystal would distort, unless zero-point motion or heat holds it."]}}, "run_times": {"this_calculation": ["VASP, r²SCAN finite-field permittivity and Born charges with their ground state (10 atoms, 4×4×4 k-mesh): 37 min on 16 vCPUs (AMD EPYC).", "VASP, r²SCAN forces in one displaced cell for Γ phonons, 6 runs (10 atoms, 4×4×4 k-mesh): 36 to 70 s each on 16 vCPUs, summing to 5.4 min.", "Together these used 11 vCPU-hours."]}}